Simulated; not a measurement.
{"formula": "Sc3AuN", "space_group": "C2/c", "property": "Mössbauer parameters", "of": {"nucleus": "197Au"}, "method": {"name": "r²SCAN", "program": "dft", "known_error": "Those of linear gold(I) were 11 to 38% too small, and those of square-planar gold(III) up to 1.9 mm/s off, most of all where the measured one is near zero."}, "notes": ["Spin–orbit coupling is left out, which can move the gradients at and beside Au. In our tests it moved some heavy elements' by next to nothing, and Bi's in Bi₂Se₃ by over half.", "The line was fitted to shifts from −1.47 to +2.45 mm/s, so one outside that range may be further off."], "structure": {"cell": {"a": 10.767, "b": 6.189, "c": 6.166, "beta": 124.95}, "sites": [["Sc", "4e", 0, 0.7121, 0.25], ["Sc", "8f", 0.2319, 0.042, 0.2738], ["Au", "4e", 0, 0.2549, 0.25], ["N", "4c", 0.25, 0.25, 0]], "relaxed_in": "r²SCAN", "starting_structure": "a calculated one from the Open Quantum Materials Database"}, "values": {"sites": {"Au": {"isomer_shift_mm_per_s": null, "quadrupole_splitting_mm_per_s": -1.2, "Vzz_1e21_V_per_m2": -11.3, "asymmetry": 0.02, "Vzz_axis": "at 74° to its shortest bond (to Sc)"}}}, "ground_state": {"method": "r²SCAN", "program": "dft", "energy_above_hull_meV_per_atom": 0, "magnetic_order": "none"}, "notes_on_the_results": {"notes": ["The parameters are for atoms at rest. Velocities are for the γ ray of 77.3 keV. The splitting has the sign of eQVzz, for the ground level's tabulated quadrupole moment Q of +547 mb (Stone, IAEA, INDC(NDS)-0833, 2021).", "At Au the isomer shift comes out as +5.72 mm/s.", "By Löwdin's projections in the DFT code, Au's d orbitals hold 9.52 electrons, and dxy + dx²−y² − (dxz + dyz)/2 − dz² is 0.00, with z along the axis of Vzz. These counts move charge from anions to cations, so they compare only between sites with like neighbours, and to about 0.03 electron. A positive imbalance makes Vzz more positive, but uneven p orbitals, which aren't counted, often outweigh it.", "The isomer shift is against a source in Pt, from the density at the nucleus by a straight line that is fitted to the measured shifts of 12 sites. It misses those by nearly a fifth of their range, so the shift isn't given as a value."]}, "run_times": {"this_property": ["r²SCAN single point with electric field gradients (10 atoms, 13×13×13 k-mesh): 42 s on 16 vCPUs (Intel Xeon).", "r²SCAN single point with electric field gradients on a coarser k-mesh as a check (10 atoms, 1,152 k-points): 2.5 min on 4 vCPUs (Intel Xeon).", "r²SCAN single point (10 atoms, 8×8×8 k-mesh): 12 s on 16 vCPUs (AMD EPYC).", "Together these used 25 vCPU-minutes."]}}